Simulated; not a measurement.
{"formula": "La3Zn3Al", "space_group": "C2/m", "property": "relaxed structure and formation energy", "method": {"name": "r²SCAN", "program": "dft", "known_error": "On alloys and other crystals with few anions or none in our tests, it missed measured formation enthalpies by 0.05 eV per atom and volumes by 1.5% on average. Its competing phases and elements may have used any of our builds. Put on one zero, their energies agreed within 0.13 meV per atom in nine of ten, but about one magnetic run in fifty ended in another state."}, "notes": ["The hull is built from a list of measured and predicted phases of these elements, in the same method. Most of those were relaxed by a learned potential and then loosely by DFT, which in a few left the potential's cell as it was.", "The states at the Fermi level are averaged over about 0.1 eV.", "A label such as La1 counts that element's sites, in the structure's order.", "The formation energy is relative to double hcp La, hcp Zn and fcc Al.", "Our list of phases has no other structure of this formula, so none was compared."], "values": {"formation_energy_eV_per_atom": -0.367, "energy_above_hull_meV_per_atom": 31, "cohesive_energy_eV_per_atom": 3.2, "band_gap_eV": 0.0, "states_at_fermi_level_per_eV_per_atom": 0.65, "unenhanced_sommerfeld_coefficient_mJ_per_K2_per_mol_of_atoms": 1.54, "density_g_per_cm3": 5.97, "volume_Å3_per_atom": 25.43, "magnetic_order": "none", "dimensions_of_bonding": 3, "is_polar": false, "nearest_neighbours_Å": {"Zn–Zn": 2.5, "Zn–Al": 2.58, "La–Zn": 3.13, "La–Al": 3.17}, "neighbours": {"La1": "4 Al (2 at 3.17, 1 at 3.20 and 1 at 3.24 Å), 7 Zn at 3.18 to 3.46 Å and 4 La (1 at 3.86, 2 at 3.88 and 1 at 3.89 Å)", "La2": "7 Zn at 3.13 to 3.41 Å and 6 La at 3.80 to 3.93 Å", "La3": "6 Zn at 3.15 to 3.40 Å, 2 Al at 3.49 Å and 6 La at 3.81 to 3.92 Å", "Zn1": "1 Zn at 2.61 Å, 3 Al (2 at 2.69 and 1 at 2.82 Å) and 6 La at 3.18 to 3.46 Å", "Zn2": "2 Zn at 2.50 and 2.53 Å (123° apart) and 7 La at 3.13 to 3.40 Å", "Zn3": "1 Zn at 2.50 Å, 1 Al at 2.58 Å (Zn–Zn–Al 128°) and 7 La at 3.15 to 3.41 Å", "Al": "4 Zn (1 at 2.58, 2 at 2.69 and 1 at 2.82 Å) and 6 La at 3.17 to 3.49 Å"}, "shortest_distances_of_other_pairs_Å": {"Al–Al": 3.91}, "lowest_mixture_of_other_formulas": [{"formula": "LaZn2", "space_group": "Imma", "share_of_atoms": 0.429, "formation_energy_eV_per_atom": -0.4, "structure_is_from": "the Materials Project"}, {"formula": "LaAl", "space_group": "Cmcm", "share_of_atoms": 0.286, "formation_energy_eV_per_atom": -0.466, "structure_is_from": "the Materials Project"}, {"formula": "LaZn", "space_group": "Pm-3m", "share_of_atoms": 0.286, "formation_energy_eV_per_atom": -0.329, "structure_is_from": "the Materials Project"}], "energy_above_that_mixture_meV_per_atom": 31}, "structure": {"cell": {"a": 10.631, "b": 4.704, "c": 15.114, "beta": 109.62}, "sites": [["La", "4i", 0.0481, 0, 0.3867], ["La", "4i", 0.1077, 0, 0.9219], ["La", "4i", 0.2717, 0, 0.2313], ["Zn", "4i", 0.37, 0, 0.4634], ["Zn", "4i", 0.4026, 0, 0.9239], ["Zn", "4i", 0.4307, 0, 0.7663], ["Al", "4i", 0.2476, 0, 0.6028]], "relaxed_in": "r²SCAN", "before_relaxation": {"source": "a calculated one from the Alexandria database", "space_group": "C2/m", "cell": {"a": 10.784, "b": 4.687, "c": 15.034, "beta": 109.22}, "sites": [["La", "4i", 0.0483, 0, 0.3863], ["La", "4i", 0.1029, 0, 0.9219], ["La", "4i", 0.2683, 0, 0.2282], ["Zn", "4i", 0.3697, 0, 0.4616], ["Zn", "4i", 0.3975, 0, 0.9247], ["Zn", "4i", 0.4356, 0, 0.7652], ["Al", "4i", 0.2466, 0, 0.6033]]}}, "notes_on_the_results": {"notes": ["DFT reaches this structure both by itself and after a learned potential has taken the relaxation's first steps. No distortion of lower symmetry was looked for, except any that an order of spins or orbitals brings, so the crystal may be unstable against one.", "No lower state came from starting with parallel or opposed spins."]}, "run_times": {"relaxation_and_ground_state": ["The learned potential PET-MAD, first guess at the structure, which DFT may not use (14 atoms): 14 s on 4 vCPUs (AMD EPYC).", "r²SCAN single point, 2 runs (14 atoms, 36 k-points, spin-polarised): 73 to 81 s each on 4 vCPUs (AMD EPYC).", "r²SCAN single point, 12 runs: from 9 s (14 atoms, 120 k-points, light settings) to 45 s (14 atoms, 120 k-points, spin-polarised, light settings) on 16 vCPUs (AMD EPYC), summing to 4.6 min.", "r²SCAN relaxation, 2 runs (14 atoms): 14 s (54 k-points, 5 steps) and 38 s (120 k-points, 10 steps) on 16 vCPUs (AMD EPYC).", "r²SCAN single point with band energies (14 atoms, 144 k-points, bands at 232 k-points): 33 s on 16 vCPUs (AMD EPYC).", "Together these used 1.8 vCPU-hours."]}}